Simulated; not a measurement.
{"formula": "WMo2Mn5B2", "space_group": "P4/mbm", "property": "electric field gradients and quadrupole couplings", "method": {"name": "r²SCAN", "program": "dft", "known_error": "In our tests on 74 crystals, none a known magnet or with a U, 83 quadrupole couplings lay typically 10% from the measured ones, but small ones can be far off, and in four salts with nearly degenerate d orbitals Fe's Mössbauer splittings were mostly 1.6 to 3 times too large."}, "notes": ["The gradients are for atoms at rest. Vzz is the tensor's principal value of largest size. A coupling is the size of eQVzz/h, for the isotope's tabulated quadrupole moment Q (Stone, IAEA, INDC(NDS)-0833, 2021). A site's number counts its element's sites in the structure's order.", "Spin–orbit coupling is left out, which can move the gradients at and beside W. In our tests it moved some heavy elements' by next to nothing, and Bi's in Bi₂Se₃ by over half.", "We haven't compared a gradient at W with measurement, so the known error doesn't cover it.", "The remaining notes are on the crystal's structure and ground state.", "r²SCAN can give a metal moments that are too large, or that the real one lacks, and can choose the wrong order."], "caution": "Some of these results are doubtful; see the notes after them.", "values": {"sites": {"W": {"Vzz_1e21_V_per_m2": -18.5, "asymmetry": 0.0}, "Mo": {"Vzz_1e21_V_per_m2": 3.12, "asymmetry": 0.54, "isotope": "95Mo", "quadrupole_coupling_size_MHz": 1.66, "highest_NQR_line_MHz": 0.473}, "Mn1": {"Vzz_1e21_V_per_m2": -2.28, "asymmetry": 0.56, "isotope": "55Mn", "quadrupole_coupling_size_MHz": 18.2, "highest_NQR_line_MHz": 5.18}, "Mn2": {"Vzz_1e21_V_per_m2": -3.21, "asymmetry": 0.84, "isotope": "55Mn", "quadrupole_coupling_size_MHz": 25.6, "highest_NQR_line_MHz": 6.97}, "B": {"Vzz_1e21_V_per_m2": -0.59, "asymmetry": 0.25, "Vzz_axis": "along c", "isotope": "11B", "quadrupole_coupling_size_MHz": 0.584, "highest_NQR_line_MHz": 0.295}}}, "structure": {"cell": {"a": 8.586, "c": 3.16}, "sites": [["W", "2a", 0, 0, 0], ["Mo", "4g", 0.1722, 0.6722, 0], ["Mn", "2c", 0, 0.5, 0.5], ["Mn", "8j", 0.0695, 0.2166, 0.5], ["B", "4g", 0.3833, 0.8833, 0]], "relaxed_in": "r²SCAN", "starting_structure": "a calculated one from the Alexandria database"}, "ground_state": {"method": "r²SCAN", "program": "dft", "energy_above_hull_meV_per_atom": 197, "magnetic_order": "ferrimagnetic"}, "notes_on_the_results": {"notes": ["By Löwdin's projections, B's p orbital along the axis of Vzz holds 0.99 electrons, and the two across it 0.95 each on average. These counts move charge from anions to cations, so they compare only between sites with like neighbours, and to about 0.03 electron. In our tests an imbalance of under 0.2 electron followed the gradient poorly.", "At W, Mo, Mn1 and Mn2, a coarser mesh of k-points may change the gradient by up to a quarter, or by 0.04 × 10²¹ V/m² where it is small.", "The gradients are those of the magnetic state, whose order, uneven filling of the orbitals or slight distortion can give a site a gradient or an asymmetry that the structure's symmetry forbids. Where it makes a site's atoms differ, the largest is given. Vzz runs from −18.5 to −15.6 at W and from −3.21 to +2.84 at Mn2. An NQR line leaves out the hyperfine field of that order, which would split it.", "Where the asymmetry is near 1, Vzz's sign and axis say little.", "The remaining notes are on the crystal's structure and ground state.", "In its magnetic order, a distortion shifts atoms by up to 0.03 Å, which is averaged out in the structure that is given."]}, "run_times": {"this_property": ["r²SCAN single point with electric field gradients, 2 runs (20 atoms, spin-polarised): 2.0 min (352 k-points) and 3.5 min (792 k-points) on 16 vCPUs (Intel Xeon).", "r²SCAN single point (20 atoms, 352 k-points, spin-polarised): 1.8 min on 16 vCPUs (Intel Xeon).", "Together these used 2.0 vCPU-hours."]}}